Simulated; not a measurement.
{"formula": "PdRhO2", "space_group": "R-3m", "property": "Raman spectrum", "method": {"name": "harmonic modes at Γ, from force constants by perturbation theory in r²SCAN", "program": "The DFT code, with our own scripts for the modes and their symmetries", "known_error": "In our tests on 8 metals, half of 23 measured Raman lines were met within 2.1%, but three were 13 to 15% off."}, "notes": ["Only a few kinds of bond are examined in naming a mode's motion, so it may also stretch others.", "The lines' areas aren't calculated.", "The k-points can move a metal's low modes far: in our tests a denser mesh raised one by half in one metal, and made a large imaginary one real in another."], "caution": "Some of these results are doubtful; see the notes after them.", "values": {"lines_allowed_by_symmetry": 2, "strongest_line_cm-1": null, "strongest_line_percent_of_area": null, "strongest_line_efficiency_1e-9_per_cm_per_sr": null, "total_efficiency_1e-9_per_cm_per_sr": null, "lines": [{"frequency_cm-1": 511, "symmetry": "Eg", "kinetic_energy_and_motion": "O 100%; stretches Rh–O"}, {"frequency_cm-1": 646, "symmetry": "A1g", "kinetic_energy_and_motion": "O 100%; stretches Pd–O and Rh–O"}], "optical_modes_by_where_symmetry_allows_them": {"Raman": "A1g + Eg", "infrared": "2A2u + 2Eu"}}, "structure": {"cell": {"a": 3.036, "c": 18.087}, "sites": [["Pd", "3a", 0, 0, 0], ["Rh", "3b", 0, 0, 0.5], ["O", "6c", 0, 0, 0.1104]], "relaxed_in": "r²SCAN", "starting_structure": "a calculated one from the Materials Cloud three-dimensional crystals database, as copied in the data set Massive Atomic Diversity"}, "ground_state": {"method": "r²SCAN", "program": "dft", "energy_above_hull_meV_per_atom": 0, "magnetic_order": "none"}, "notes_on_the_results": {"notes": ["In r²SCAN the crystal has no gap, so any laser would be in resonance.", "A separate calculation of its harmonic spectrum, by frozen waves, found no imaginary mode at its own wavevectors."]}, "run_times": {"this_property": ["r²SCAN DFPT Γ-point phonons with their ground state (4 atoms, 4,624 k-points): 16 min on 16 vCPUs (AMD EPYC)."]}}